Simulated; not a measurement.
{"formula": "Ca9Y3Co4O24", "space_group": "P1", "property": "magnetic ground state among collinear orders", "method": {"name": "r²SCAN+U (U = 2.3 eV on Co)", "program": "dft", "known_error": "On oxides and halides with a U in our tests, it told rightly whether a magnet has a net moment or is an antiferromagnet in 158 of 184, missed measured ordered moments by 0.3 μB on average, and gave an order to 10 of 11 that really have none. Its competing phases and elements may have used any of our builds. Put on one zero, their energies agreed within 0.13 meV per atom in nine of ten, but about one magnetic run in fifty ended in another state."}, "notes": ["The moments are spins alone, and a site's is that within a sphere whose radius is about 0.4 of its atom's shortest bond.", "A label such as Co1 counts that element's sites, in the structure's order.", "In our tests on oxides, the gap in r²SCAN with a U missed measured ones by 0.5 eV on average, and was about as often too wide as too narrow."], "caution": "Some of these results are doubtful; see the notes after them.", "values": {"magnetic_order": "ferromagnetic", "kind_of_order_is_decided_in_this_method": false, "net_moment_μB_per_formula_unit": 9.0, "magnetisation_T": 0.21, "site_moments_μB": {"Co1": 1.52, "Co2": 1.6, "Co3": 1.59, "Co4": 1.51, "O1": 0.06, "O3": 0.25, "O4": 0.1, "O5": 0.1, "O6": 0.1, "O7": 0.32, "O8": 0.03, "O10": 0.36, "O11": -0.04, "O13": 0.15, "O14": 0.27, "O17": -0.05, "O18": -0.04, "O19": 0.17, "O20": 0.14, "O23": 0.04, "O24": 0.04}, "list_of_orders": [{"order": "spins opposed in none of the Co1–Co4 pairs at 5.35 Å, all of the Co2–Co3 pairs at 5.36 Å, all of the Co1–Co3 pairs at 5.39 Å and all of the Co2–Co4 pairs at 5.43 Å", "energy_meV_per_magnetic_atom": -0.2}, {"order": "parallel spins", "energy_meV_per_magnetic_atom": 0}, {"order": "spins opposed in all of the Co1–Co4 pairs at 5.35 Å, all of the Co2–Co3 pairs at 5.36 Å, all of the Co1–Co3 pairs at 5.39 Å and all of the Co2–Co4 pairs at 5.43 Å", "energy_meV_per_magnetic_atom": 0.2}]}, "structure": {"cell": {"a": 6.311, "b": 8.749, "c": 9.009, "alpha": 90.96, "beta": 88.58, "gamma": 89.56}, "sites": [["Ca", "1a", 0, 0, 0], ["Ca", "1a", 0.0049, 0.5001, 0.5051], ["Ca", "1a", 0.2116, 0.6477, 0.1509], ["Ca", "1a", 0.3588, 0.9661, 0.3291], ["Ca", "1a", 0.3516, 0.4769, 0.8266], ["Ca", "1a", 0.7101, 0.5011, 0.1504], ["Ca", "1a", 0.7157, 1.0006, 0.6496], ["Ca", "1a", 0.8608, 0.1773, 0.3264], ["Ca", "1a", 0.8587, 0.6806, 0.8254], ["Y", "1a", 0.2136, 0.149, 0.646], ["Y", "1a", 0.5066, 0.1494, 0.0011], ["Y", "1a", 0.5056, 0.6478, 0.5037], ["Co", "1a", 0.1053, 0.3252, 0.0693], ["Co", "1a", 0.107, 0.8239, 0.5752], ["Co", "1a", 0.6124, 0.3242, 0.5794], ["Co", "1a", 0.6143, 0.826, 0.0801], ["O", "1a", 0.0304, 0.4946, 0.97], ["O", "1a", 0.044, 1.0009, 0.4693], ["O", "1a", 0.0549, 0.4125, 0.2452], ["O", "1a", 0.0487, 0.9346, 0.7447], ["O", "1a", 0.1718, 0.2146, 0.8994], ["O", "1a", 0.1757, 0.716, 0.4059], ["O", "1a", 0.2014, 0.1454, 0.1764], ["O", "1a", 0.1839, 0.6549, 0.6818], ["O", "1a", 0.3274, 0.3911, 0.5749], ["O", "1a", 0.325, 0.9043, 0.0679], ["O", "1a", 0.3901, 0.8949, 0.5784], ["O", "1a", 0.391, 0.393, 0.068], ["O", "1a", 0.5383, 0.158, 0.4744], ["O", "1a", 0.5259, 0.6679, 0.9749], ["O", "1a", 0.534, 0.2142, 0.7559], ["O", "1a", 0.5382, 0.7201, 0.26], ["O", "1a", 0.6778, 0.4349, 0.4041], ["O", "1a", 0.6785, 0.9341, 0.9033], ["O", "1a", 0.6684, 0.9972, 0.1832], ["O", "1a", 0.667, 0.4961, 0.6852], ["O", "1a", 0.8228, 0.2493, 0.0721], ["O", "1a", 0.822, 0.7522, 0.573], ["O", "1a", 0.8852, 0.7542, 0.0808], ["O", "1a", 0.8951, 0.2577, 0.584]], "relaxed_in": "r²SCAN+U (U = 2.3 eV on Co)", "starting_structure": "a calculated one from the Materials Project"}, "ground_state": {"method": "r²SCAN+U", "program": "dft", "energy_above_hull_meV_per_atom": 136}, "notes_on_the_results": {"notes": ["By their coarse meshes of k-points, the list's energies can be several meV off.", "The lowest orders that were compared lie within 1 meV per magnetic atom of each other, so in this method the crystal would order only below about 10 K, if at all, unless other pairs of spins couple more strongly.", "The magnetic order is undecided, since the lowest states are too close to rank with confidence. One of them has opposed spins and no net moment, and the values are for another.", "No state is clearly lower than this one, of those found from 43 collinear starts. The list's distances and energies, per Co, are from rougher runs with fewer k-points, on the structure relaxed from parallel spins. With the full k-points, and relaxed only where that promised a gain, the best other state lies 0.2 meV per Co lower. That is so slight that parallel spins are shown by convention. The gap depends on the order: in r²SCAN+U and on the same k-points, another state, with opposed spins and no net moment, has a gap that is 0.07 eV wider. The list leaves out further states, from +0.2 up.", "The electrons with a U may settle in several states, and this is the lowest that a search found in this cell."]}}